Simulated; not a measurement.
{"formula": "HfZr3", "space_group": "Pmmn", "property": "electric field gradients and quadrupole couplings", "method": {"name": "r²SCAN", "program": "dft", "known_error": "In our tests on 74 crystals, 83 quadrupole couplings of various elements lay typically 10% from the measured ones, and within 25% four times in five, though small ones can be far off."}, "notes": ["The gradients are for atoms at rest. Vzz is the tensor's principal value of largest size. A coupling is the size of eQVzz/h, for the isotope's tabulated quadrupole moment Q (Stone, IAEA, INDC(NDS)-0833, 2021). A site's number counts its element's sites in the structure's order.", "Spin–orbit coupling is left out, which can move the gradients at and beside Hf. In our tests it moved some heavy elements' by next to nothing, and Bi's in Bi₂Se₃ by over half."], "caution": "Some of these results are doubtful; see the notes after them.", "values": {"sites": {"Hf": {"Vzz_1e21_V_per_m2": 9.24, "asymmetry": 0.06, "Vzz_axis": "along a", "isotope": "177Hf", "quadrupole_coupling_size_MHz": 753, "highest_NQR_line_MHz": 161}, "Zr1": {"Vzz_1e21_V_per_m2": 4.65, "asymmetry": 0.14, "isotope": "91Zr", "quadrupole_coupling_size_MHz": 19.8, "highest_NQR_line_MHz": 5.91}, "Zr2": {"Vzz_1e21_V_per_m2": 4.72, "asymmetry": 0.12, "isotope": "91Zr", "quadrupole_coupling_size_MHz": 20.1, "highest_NQR_line_MHz": 6.01}}}, "structure": {"origin_choice": 2, "cell": {"a": 5.12, "b": 6.47, "c": 5.604}, "sites": [["Hf", "2a", 0.25, 0.25, 0.1695], ["Zr", "2b", 0.25, 0.75, 0.1622], ["Zr", "4e", 0.25, -0.0002, 0.6673]], "relaxed_in": "r²SCAN", "starting_structure": "a calculated one from the Open Quantum Materials Database"}, "ground_state": {"method": "r²SCAN", "program": "dft", "energy_above_hull_meV_per_atom": 33, "magnetic_order": "none"}, "notes_on_the_results": {"notes": ["At Zr1 and Zr2, a coarser mesh of k-points may change the gradient by up to a quarter, or by 0.04 × 10²¹ V/m² where it is small."]}, "run_times": {"this_property": ["r²SCAN single point with electric field gradients, 2 runs (8 atoms): 9 s (1,008 k-points) and 47 s (2,112 k-points) on 16 vCPUs."]}}